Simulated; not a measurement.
{"step": "AlCl3* → AlCl2* + Cl*", "covered_by": "CH3*, 12 in the cell, or 8.6 a nm²", "face": "Al₃Ta(110)", "about": "Part of a network of reactions for the thermal atomic layer deposition of Al3Ta on itself. The slab was cut from the crystal at rev-vdW-DF2's lattice (a = 3.846, c = 8.550 Å), and is 8.1 Å thick, with its lowest 57% of atoms held and Al outermost. In rev-vdW-DF2 it had the lowest surface energy of 23 endings of 9 low-index faces that aren't polar, each in its smallest cell, at chemical potentials midway between those of the film's equilibria with its two neighbouring solids. In rev-vdW-DF2's tests of this slab with Cl, CO and an adatom, a finer k-mesh than the energies' moved an energy of adsorption by up to 0.01 eV (0.7%), a wider cell (where the site was the same) by 0.01 eV (0.6%), and more held layers by 0.04 eV (2.3%), where the percentages are of those energies' mean size.", "method": "Plane-wave PAW DFT in our DFT code. rev-vdW-DF2 made the structures and vibrations, from starts that learned potentials proposed, and r²SCAN+rVV10, optB88-vdW and RPBE are single points on those structures. optB88-vdW is close kin to rev-vdW-DF2, so their agreement shows little. RPBE has no dispersion, so it binds large fragments too weakly, to the slab and to each other. A star marks what is adsorbed. Energies are electronic, with no zero-point energy unless they say so. PET-MAD ran with D3 dispersion. The slab is Al66Ta18, with its lowest 48 atoms held, in a cell of 1.40 nm² by 25 Å, with a dipole correction. Its k-mesh is 2×2 shifted for structures and 3×3 for energies, which are extrapolated from a Gaussian smearing of 0.2 eV. Each energy had a search for lower electronic states. rev-vdW-DF2's also tested for a magnet, and the other methods have spin only where it found one. In a bond or a structure the slab's atoms are marked (s) and the layer's (l), and z is from the slab's highest atom under the layer alone. Atoms count as bonded within 1.22 times the sum of their covalent radii plus 0.1 Å, and hollows of different stacking aren't told apart. Wavenumbers are with the slab held still, so by the reduced mass the stretch of a bond to one of its atoms is too low, by up to about half where that atom is much the lighter. The layer is held still too, so the stretch of a heavy atom's bond to one of its light atoms can be several times too low. The layer's copies are spectators, and whatever the equation names is added to them. Every structure has that same count, which stay whole on the slab but are arranged anew, and its energy is taken against the layer alone, as its own search arranged it, which needn't be the lowest way. What is added can squeeze the spectators into the rest of a small cell, which can cost more than on a wide face at this coverage. Only a metal atom that is added, bare or in a complex, may bond to spectators, and not if one of its ligands is their like. Any other bond to one counts as another species, and so as another step. Whether such a layer would form, or last at a process's temperature, isn't tested here. Each reactant and product is at its lowest found, in a cell of its own with the whole layer. But AlCl3* was sought by landing the free molecule, so a lower form may lie behind a barrier. A path may pass through such a form, and the values still count from the given one.", "the_layer_alone_in_rev-vdW-DF2": {"copies_by_their_bonds": {"C to 1 Al": 9, "C to 1 Al and 1 Ta; H to 1 Ta": 3}}, "search": "The learned potential PET-MAD began 18 scans and 40 guesses with the bonds half made, tried tops in 80 further arrangements of the spectators, and refined the lowest. DFT tried 2 of its lowest paths, and a lower one may exist. Moves between sites, of the spectators too, are taken to be faster than the step.", "known_errors": ["Against 15 barriers of small molecules on Ru, Rh, Ir and NiAl, derived from measurements (three are those of functionals that match molecular beams, one of them RPBE), the mean absolute error was 0.41 eV (46% of the mean size) in rev-vdW-DF2, 0.50 (55%) in r²SCAN+rVV10, 0.35 (39%) in optB88-vdW and 0.16 (18%) in RPBE. On average rev-vdW-DF2 put the 7 from the gas 0.56 eV (77%) too low, the 5 splittings on the surface 0.29 eV (31%) too low and the 3 recombinations 0.28 eV (22%) too high. In rev-vdW-DF2, 29 differences between them of over 0.2 eV (0.87 on average) were 58% off, and 86% had the right sign. So rev-vdW-DF2 missed our pass mark (0.2 eV and 25%, with differences under 50% off and 85% right in sign). RPBE met it. Trends between faces are barely tested. No measured case had a halogen, a precursor or a large ligand, or was on Mo or a silicide.", "In all 26 whole reactions that were checked against tabulated enthalpies (of metal halides, carbonyls and RuO₄), all four methods put the way from the gaseous precursor to the film too far uphill, by a mean 1.6 to 1.9 eV a molecule (47% to 57% of the mean size). Their spread doesn't show this error, and how it's shared among the steps is unknown.", "That check is of clean faces. Among spectators only two values were checked, water's binding among O on Ru and CO's barrier to burning among O on Rh (with 0.44 of a layer, against the measured 0.5), and the mean absolute error was 0.18 eV (20% of the mean size) in rev-vdW-DF2, 0.33 (37%) in r²SCAN+rVV10, 0.18 (21%) in optB88-vdW and 0.27 (30%) in RPBE. These are too few for a pass.", "A lower arrangement may exist. A fragment that is no step's reactant has seldom had such a start.", "Of 161 random states and tops on covered faces, a search twice as long from another seed found one lower by over 0.1 eV for 29 (18%), by 1.12 eV at most, and only a higher one for 25. It found one for 1 of the 2 that had none.", "In 14 random cases with no spin in the narrower cells, VASP's r²SCAN+rVV10 gave the saddles' heights over their two ends within 0.008 eV of this program's on average (1.0% of their mean size), and 0.04 eV at worst."], "outcome": "In DFT a rough band between a minimum of the reactants and one of the products showed no saddle above both, so the top is the highest minimum on it.", "top_above_the_reactants_eV": {"covered": {"rev-vdW-DF2": 1.77, "r²SCAN+rVV10": 1.58, "optB88-vdW": 2.1, "RPBE": 3.1, "range": "1.52 eV, 71% of their mean size (0.52 eV without RPBE)"}, "clean": {"rev-vdW-DF2": 0.54, "r²SCAN+rVV10": 0.63, "optB88-vdW": 0.54, "RPBE": 0.44}}, "top_above_the_free_molecule_eV": {"covered": {"r²SCAN+rVV10": 0.62, "optB88-vdW": 1.14, "RPBE": 3.03, "signs": "agree"}, "clean": {"rev-vdW-DF2": -1.78, "r²SCAN+rVV10": -1.81, "optB88-vdW": -1.77, "RPBE": -1.01}}, "rise_of_the_top_from_the_clean_face_eV": {"r²SCAN+rVV10": 2.43, "optB88-vdW": 2.91, "RPBE": 4.04, "signs": "agree"}, "rates": {"about": "By transition-state theory, at kT/h over the highest in free energy of the top and the two sides, with no tunnelling, diffusion or count of equivalent paths. Where two fragments meet, a constant is per site, and is to be multiplied by both coverages. The adsorbate's atoms vibrate harmonically on a rigid slab, with imaginary modes and those under 50 cm⁻¹ raised to that, which understates the entropy of what is loosely bound. They leave out the layer's own vibrations and the entropy of its arrangements. The products apart have no energy here, so no rise to them is counted.", "°C": [200, 300, 400], "forward": {"rev-vdW-DF2_zero_point_change_to_the_top_eV": 0.0, "rev-vdW-DF2_prefactor_over_the_top_at_300_°C_per_s": "6.5e+11", "log10_rate_constant_per_s": {"rev-vdW-DF2": [-7.2, -3.8, -1.4], "r²SCAN+rVV10": [-5.1, -2.1, 0.0], "optB88-vdW": [-10.7, -6.7, -3.9], "RPBE": [-21.3, -15.5, -11.4], "range": [16.2, 13.4, 11.4], "range_without_RPBE": [5.6, 4.6, 3.9]}}, "from_the_gas": {"about": "Of an ideal gas that is trapped at every collision, and then either leaves or takes this step, on 15 sites a nm². It assumes a free way to where the path begins, which may be a ready hole in the layer, so the real chance may be orders of magnitude lower.", "collisions_per_site_and_s_at_10_Pa": [7000.0, 6400.0, 5900.0], "log10_chance_per_collision_if_the_way_in_is_free": {"rev-vdW-DF2": [-15.3, -13.3, -11.9], "r²SCAN+rVV10": [-12.1, -10.6, -9.6], "optB88-vdW": [-17.6, -15.2, -13.5], "RPBE": [-37.7, -31.8, -27.6], "range": [25.6, 21.2, 18.0], "range_without_RPBE": [5.5, 4.6, 3.9]}}}, "in_rev-vdW-DF2": {"apart": {"AlCl3*": "it lies clear of the slab; Al to a spectator's C"}, "along_the_path": {"before": {"eV_against_the_top_on_the_structures_mesh": -0.15, "parting_Al1–Cl2_Å": 2.45, "bonded": "Al to 4 Al and 1 Ta; Cl to 1 Al"}, "top": {"eV_against_the_top_on_the_structures_mesh": 0.0, "parting_Al1–Cl2_Å": 3.45, "bonded": "Al to 3 Al and 1 Ta; Cl to 1 Al; Al to a spectator's C"}, "after": {"eV_against_the_top_on_the_structures_mesh": 0.0, "parting_Al1–Cl2_Å": 3.45, "bonded": "Al to 3 Al and 1 Ta; Cl to 1 Al; Al to a spectator's C"}}, "at_the_top": {"bonds_to_the_slab_Å": {"Al1–Al(s)": [2.65, 3.03, 3.14], "Al1–Ta(s)": [2.84], "Cl2–Al(s)": [2.25]}, "own_bonds_Å": {"Al1–Cl3": 2.18, "Al1–Cl4": 2.18}, "bader_charge_e": "not given, as its basins were doubtful", "work_function_eV": {"the_layer_alone": 4.65, "with_it": 4.93}, "wavenumbers_cm-1": "84 109 118 130 142 157 164 194 223 262 430 441", "to_the_nearest_spectators_Å": ["Al1–C(l) 2.36", "Cl3–H(l) 2.32", "Cl4–H(l) 2.34"], "structure_Å": "Al1 0.00 0.00 1.42; Cl2 -0.87 -3.31 1.87; Cl3 -1.27 0.00 3.19; Cl4 1.78 -0.85 2.37; Ta(s) -0.39 -0.32 -1.38; Al(s) -1.75 1.75 -0.32; Al(s) 0.99 -2.45 -0.26; Al(s) 1.00 1.93 -0.09; Al(s) -1.83 -2.44 0.03; C(l) 0.61 2.21 1.98; H(l) -2.63 -1.17 1.72; H(l) 1.76 -3.03 1.54"}}, "notes": ["AlCl3* is bound differently on the clean face (Al to 4 Al and 1 Ta; Cl to 1 Al (×2)), so the two faces' values are of unlike states."], "doubts": ["The barrier to getting through the layer from the gas has no estimate here, and may be what limits this step.", "Some of these results are doubtful; see the notes after them."], "notes_on_the_results": {"doubts": ["In rev-vdW-DF2 1 of 5 starts of AlCl3* didn't stay as they were. The lowest of those moved an atom of the surface by 1.9 Å, 2.11 eV above the given state."]}, "run_times": ["a search for a fragment's layers with the learned potential PET-MAD (172 atoms): 5,309 s on 16 vCPUs (AMD EPYC).", "anneals by molecular dynamics, and relaxations with a learned potential, and not DFT (132 atoms): 122 s on one shared H100.", "relaxations with a learned potential, and not DFT (132 atoms): 1 s on one shared H100.", "rev-vdW-DF2 relaxation of a slab in our DFT code, 5 runs (132 atoms): 141 to 267 s each on 16 vCPUs (AMD EPYC, Intel Xeon).", "rev-vdW-DF2 single point on a slab in our DFT code, with a search for lower electronic states, 3 runs (132 to 136 atoms): 26 to 634 s each on 16 vCPUs (AMD EPYC, Intel Xeon).", "a search for a fragment's poses with the learned potential PET-MAD (88 atoms): 585 s on 16 vCPUs (Intel Xeon).", "a search for a step's saddles with the learned potential PET-MAD, 2 runs (88 to 136 atoms): 531 to 1,786 s each on 16 vCPUs (AMD EPYC, Intel Xeon).", "a search for a fragment's poses among spectators with the learned potential PET-MAD (136 atoms): 2,124 s on 16 vCPUs (Intel Xeon).", "rev-vdW-DF2 search for a saddle and its ends in our DFT code, with the learned potential PET-MAD choosing the steps (136 atoms): 2,565 s on 16 vCPUs (Intel Xeon).", "r²SCAN+rVV10 single point on a slab in our DFT code, with a search for lower electronic states, 2 runs (132 to 136 atoms): 139 to 181 s each on 16 vCPUs (AMD EPYC).", "optB88-vdW single point on a slab in our DFT code, with a search for lower electronic states, 2 runs (132 to 136 atoms): 86 to 129 s each on 16 vCPUs (AMD EPYC, Intel Xeon).", "RPBE single point on a slab in our DFT code, with a search for lower electronic states, 2 runs (132 to 136 atoms): 67 to 79 s each on 16 vCPUs (AMD EPYC, Intel Xeon).", "rev-vdW-DF2 force constants of an adsorbate by finite differences in our DFT code (136 atoms): 657 s on 16 vCPUs (Intel Xeon)."]}